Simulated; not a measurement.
{"formula": "FrAm2Cl8", "space_group": "C2/m", "property": "relaxed structure and formation energy", "method": {"name": "r²SCAN+rVV10", "program": "dft", "known_error": "On compounds of Pa to Cm in our tests, with or without rVV10, it missed over 50 measured formation enthalpies by 0.07 to 0.08 eV per atom and 147 volumes by 2.2% on average."}, "notes": ["DFT took every step of the relaxation. No distortion of lower symmetry was looked for, except any that an order of spins or orbitals brings, so the crystal may be unstable against one.", "The values with spin–orbit coupling rest on a further run, with no atom moved and the spins started along c. All the others leave it out. With Pa to Cm we haven't tested the coupling's effect on the formation energy against measurement, and it can differ much between functionals and between programs.", "The hull is built from a list of measured and predicted phases of these elements, in the same method. Most of those were relaxed by a learned potential and then loosely by DFT, which in a few left the potential's cell as it was.", "The density takes Am's mass number as 243.", "The states at the Fermi level are averaged over about 0.1 eV.", "A label such as Cl1 counts that element's sites, in the structure's order.", "Our list of phases has no other structure of this formula, so none was compared.", "Nearly all the compounds of Am and Fr from which the hull is built are copies of like elements' compounds, so a missing competing phase is likelier than usual.", "A partly filled 5f shell has several states in r²SCAN, and a calculation can end in one that is up to 0.1 eV per atom above the lowest, with another gap and another ranking of the magnetic orders. In our tests against measurement, r²SCAN bound trivalent americium too weakly, by about 0.8 eV for each Am atom, and tetravalent by 0.4. So it can make americium divalent where it really isn't.", "The moments on americium are the spins alone, without the orbital moment. In trivalent americium, the usual kind, the orbital moment cancels the spin, so americium may really have no moment.", "Francium and americium have no stable isotopes, so this crystal is radioactive.", "r²SCAN+rVV10 can give a metal moments that are too large, or that the real one lacks, and can choose the wrong order."], "caution": "Some of these results are doubtful; see the notes after them.", "values": {"formation_energy_eV_per_atom": -2.197, "energy_above_hull_meV_per_atom": 20, "band_gap_eV": 0.0, "states_at_fermi_level_per_eV_per_atom": 0.64, "unenhanced_sommerfeld_coefficient_mJ_per_K2_per_mol_of_atoms": 1.5, "density_g_per_cm3": 5.57, "volume_Å3_per_atom": 26.9, "magnetic_order": "ferromagnetic", "kind_of_order_is_decided_in_this_method": true, "net_moment_μB_per_formula_unit": 11.0, "formation_energy_with_spin_orbit_eV_per_atom": -2.236, "band_gap_with_spin_orbit_eV": 0.0, "states_at_fermi_level_with_spin_orbit_per_eV_per_atom": 0.85, "dimensions_of_bonding": 3, "is_polar": false, "nearest_neighbours_Å": {"Am–Cl": 2.74, "Fr–Cl": 3.51}, "neighbours": {"Fr": "12 Cl at 3.51 to 3.71 Å [FrCl₁₂ cuboctahedron]", "Am": "8 Cl at 2.74 to 2.88 Å", "Cl1": "2 Am at 2.79 Å (150° apart) and 1 Fr at 3.51 Å", "Cl2": "2 Am at 2.78 Å (112° apart) and 1 Fr at 3.52 Å", "Cl3": "2 Am at 2.74 and 2.88 Å (112° apart) and 2 Fr at 3.56 and 3.71 Å"}, "lowest_mixture_of_other_formulas": [{"formula": "AmCl3", "space_group": "P6_3/m", "share_of_atoms": 0.545, "formation_energy_eV_per_atom": -2.402}, {"formula": "Fr2AmCl6", "space_group": "P-3m1", "share_of_atoms": 0.409, "formation_energy_eV_per_atom": -2.192, "structure_is_by_analogy": true}, {"formula": "Cl2", "space_group": "Cmce", "share_of_atoms": 0.045, "formation_energy_eV_per_atom": -0.207, "structure_is_from": "the Materials Project"}], "energy_above_that_mixture_meV_per_atom": 20}, "structure": {"cell": {"a": 8.492, "b": 13.056, "c": 5.4, "beta": 98.71}, "sites": [["Fr", "2a", 0, 0, 0], ["Am", "4h", 0, 0.3234, 0.5], ["Cl", "4g", 0, 0.2689, 0], ["Cl", "4i", 0.4106, 0, 0.2259], ["Cl", "8j", 0.1909, 0.1401, 0.565]], "relaxed_in": "r²SCAN+rVV10", "before_relaxation": {"source": "a guess, made by putting other elements into another crystal's structure, with its cell estimated from like compounds, by learned potentials and a fit to DFT's volumes", "space_group": "C2/m", "cell": {"a": 8.584, "b": 13.054, "c": 5.489, "beta": 98.21}, "sites": [["Fr", "2a", 0, 0, 0], ["Am", "4h", 0, 0.3221, 0.5], ["Cl", "4g", 0, 0.2691, 0], ["Cl", "4i", 0.4101, 0, 0.2309], ["Cl", "8j", 0.189, 0.1399, 0.5631]]}}, "notes_on_the_results": {"notes": ["One compound that might be among its lowest competing phases, Fr₃Am₅Cl₁₈ (structure by analogy, space group P-6, with 26 atoms in its primitive cell), went uncalculated, so the energy above the hull may be too low.", "Through its 8 Cl, Am shares edges with 3 Am, and corners with 2 Am. That count leaves out Fr.", "The formation energy is relative to bcc Fr (a calculated form, as the solid has never been made), double hcp Am (antiferromagnetic in r²SCAN+rVV10, unlike the real metal) and Cl₂ molecules.", "The relaxed crystal is itself among the listed phases, one built by analogy with a form of CsCe₂Cl₈.", "Its Fermi level lies about 0.2 eV below a gap of about 0.3 eV, with 1 hole between them for every 11 atoms. r²SCAN puts the filled 5f levels of americium too high and the empty ones too low, which can close a gap, and then makes its magnetic order unreliable. Such salts are usually insulators, so the real crystal may well have a gap.", "Spin–orbit coupling's change in the states at the Fermi level is so large that it may come from a sharp peak in the density of states, and is then unreliable."]}, "run_times": {"relaxation_and_ground_state": ["r²SCAN+rVV10 single point (11 atoms, 36 k-points, spin-polarised): 2.1 min on 4 vCPUs (Intel Xeon).", "r²SCAN+rVV10 single point, 17 runs (spin-polarised): from 22 s (11 atoms, 96 k-points, light settings) to 6.3 min (22 atoms, 48 k-points, light settings) on 16 vCPUs (Intel Xeon), summing to 25 min.", "r²SCAN+rVV10 relaxation (11 atoms, 144 k-points, spin-polarised, 6 steps): 2.5 min on 16 vCPUs (AMD EPYC).", "r²SCAN+rVV10 single point with band energies, 2 runs (11 atoms, 324 k-points, spin-polarised): 1.8 min (bands at 230 k-points) and 2.3 min (bands at 36 k-points) on 16 vCPUs (Intel Xeon).", "r²SCAN+rVV10 single point with density of states (11 atoms, 80 k-points, 640-point k-mesh for the density of states, spin-polarised): 78 s on 16 vCPUs (Intel Xeon).", "r²SCAN+rVV10+SOC single point with density of states (11 atoms, 80 k-points, 640-point k-mesh for the density of states): 10 min on 16 vCPUs (Intel Xeon).", "Together these used 12 vCPU-hours."]}}